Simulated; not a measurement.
{"formula": "Mg2Sn", "space_group": "Fm-3m", "property": "point defect", "of": {"defect": "Sn vacancy"}, "method": {"name": "HSE06 supercell at one k-point, with the atoms held where r²SCAN left them after a search in PBEsol, and corrected for its size", "program": "VASP 6.6.1, with our DFT code for the band gap and the permittivities, and pydefect 0.10.1 for the correction", "known_error": "Seven anion vacancies' levels were 0.5 eV from measured ones on average."}, "notes": ["Charges from +4 to +2 were calculated, in a supercell of 48 atoms whose images lie 11.7 Å apart. There, at one mean-value k-point, away from Γ, VASP relaxed six defect structures with PBEsol, and then, with r²SCAN, the best at each charge that the defect held. A relaxation stops, often at its first step in the second functional, once it is predicted to gain under 4 meV more in the first or 8 meV in the second, and that gain is counted. One that runs out of steps may have up to 50 meV left. The size correction (after Kumagai and Oba) uses a static permittivity of 22.", "VASP then ran HSE06 on one of the defect's structures and on the perfect cell, with the atoms held. Those are the states that were stable in r²SCAN or might become so, and the hybrid hasn't tested any other charge. The valence-band top is the perfect cell's highest level, moved by r²SCAN's step from its k-point to the true top, and the gap of 0.2 eV is HSE06's by our DFT code.", "A shallow level's depth isn't the hybrid's own, since the model takes its mass and permittivity from the study in r²SCAN.", "The values leave out spin–orbit coupling.", "The remaining notes are on the crystal's structure and ground state.", "With spin–orbit coupling a gap in r²SCAN is usually too narrow, so it needn't be nearer the real one than the gap without."], "caution": "Some of these results are doubtful; see the notes after them.", "values": {"host_band_gap_eV": 0.2, "stable_charges": [2, 1, 0], "further_charges_may_be_stable": true, "transition_levels": [{"charges": "+2/+1", "above_valence_band_eV": 0.17, "below_conduction_band_eV": 0.03, "kind": "shallow donor"}, {"charges": "+1/0", "above_valence_band_eV": 0.2, "below_conduction_band_eV": 0.0, "kind": "shallow donor"}]}, "structure": {"cell": {"a": 6.76}, "sites": [["Mg", "8c", 0.25, 0.25, 0.25], ["Sn", "4a", 0, 0, 0]], "relaxed_in": "r²SCAN", "starting_structure": "a measured one from the Crystallography Open Database"}, "ground_state": {"method": "r²SCAN", "program": "our DFT code", "energy_above_hull_meV_per_atom": 0, "magnetic_order": "none"}, "notes_on_the_results": {"notes": ["As the Fermi level rises through the gap, the defect's charge goes from +2 to +1, then 0. (+2/+1) is shallow: no supercell had that charge, and a hydrogen-like model with a calculated band mass of 0.24 free-electron masses binds it by roughly 0.027 eV. (+1/0) is shallow: no supercell had that charge, and a hydrogen-like model with a calculated band mass of 0.24 free-electron masses binds it by under 0.01 eV. No negative state was found to be stable in the gap.", "Counting from the valence-band top, the study from r²SCAN's energies, in the same gap, has (+2/+1) shallow, about 0.027 eV from the conduction-band bottom by a hydrogen-like model; (+1/0) shallow, under 0.01 eV from the conduction-band bottom by a hydrogen-like model.", "At a charge of +2, its 8 nearest Mg (at first 2.93 Å away) move by under 0.05 Å on average.", "No run was made at a charge of +1 and 0, so a deeper state there isn't ruled out. No run was made at a negative charge, since the search stops where PBEsol shows no level of the defect's own for more electrons, so such a state isn't ruled out.", "The remaining notes are on the crystal's structure and ground state.", "In r²SCAN, a gap as narrow as this crystal's is often half the real one, or less."]}, "run_times": {"this_property": ["Our DFT code, r²SCAN single point (3 atoms, 5×5×5 k-mesh): 3 s on 4 vCPUs (Intel Xeon 6975P-C).", "Our DFT code, HSE06 single point with band energies (3 atoms, 6×6×6 k-mesh, bands at 2 k-points): 15 s on 16 vCPUs (Intel Xeon).", "Our DFT code, r²SCAN single point with band energies (3 atoms, 6×6×6 k-mesh, bands at 4 k-points): 3 s on 4 vCPUs (AMD EPYC).", "Our DFT code, r²SCAN DFPT Γ-point phonons, permittivity and Born charges with their ground state (3 atoms, 6×6×6 k-mesh, 9×9×9 k-mesh for the density and further k-points of its own for the field's response): 38 s on 4 vCPUs (AMD EPYC).", "pydefect, finite-size charge corrections, 8 runs: 2 s each on 4 vCPUs (AMD EPYC), summing to 16 s.", "Its runs, timed or not, include those on the perfect crystal, and the semilocal search for the defect's structures."]}}